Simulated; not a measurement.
{"formula": "C22H20CuN4O6", "space_group": "P-1", "property": "surface energy and band edges", "of": {"face": "(0 0 1)", "termination": "H (out of CH), with O at 0.18 Å, H at 0.29 Å, CN (out of C2N) at 0.74 Å, C at 1.11 Å, H at 1.62 Å, C at 2.00 Å, C (out of C2N) at 2.29 Å, H at 2.45 Å, C (out of CH) at 2.92 Å and H at 3.26 Å beneath it as cut"}, "method": {"name": "r²SCAN+rVV10 on a slab, with HSE06 for the band edges that are marked so", "program": "dft", "known_error": "Magnets with a gap are untested, and on ten faces of other crystals ionisation energies were on average 0.8 eV too low in r²SCAN and 0.4 eV off in HSE06, and up to 1.7 and 1.1 too low."}, "notes": ["The slab was started in the crystal's magnetic order, and no other was tried at the face.", "Layers, chains or molecules can stay where they began, with forces under the limit, so the outer atoms' moves are unsure.", "The moments are sizes, for each element's outermost atoms, however deep those lie. Each is within a sphere whose radius is about 0.4 of its atom's shortest bond, so a change in that bond at the face changes the value by that alone.", "The cut isn't flat, but goes round some atoms.", "The cut breaks no bond between nearest neighbours.", "The slab's atoms weren't shaken in DFT, so any distortion that orders the orbitals at the face may have been missed. In our tests with a U on six faces whose ions have a choice of orbitals, shaking lowered two surface energies, by 12 and 23%.", "The slab is bare and stoichiometric. A learned potential (PET-OMat) chose its cut, and r²SCAN+rVV10 relaxed it from the crystal's own positions, with its middle held. A reconstruction may have been missed.", "The remaining notes are on the crystal's structure and ground state.", "r²SCAN binds monovalent Cu in oxides too weakly against divalent Cu and the metal, by about 0.1 eV for each Cu atom in our test against measurement. So it makes Cu₂O unstable against CuO and Cu, though the real one is stable.", "Without a U, the gap in r²SCAN+rVV10 of a compound with moments on an open d shell can be several times too narrow.", "r²SCAN+rVV10 can choose the wrong magnetic order, or give one to a crystal that really has none."], "caution": "Some of these results are doubtful; see the notes after them.", "values": {"surface_energy_J_per_m2": 0.18, "ionisation_energy_eV": 6.36, "electron_affinity_eV": 4.61, "ionisation_energy_hse06_eV": 7.62, "electron_affinity_hse06_eV": 4.3, "gap_at_face_eV": 1.75, "tensile_surface_stress_averaged_over_directions_N_per_m": 0.1, "outer_atoms_move_out_from_slab_middle_A": {"H": -0.74}, "moment_within_spheres_of_topmost_atoms_μB": {"Cu": 0.64}, "their_moment_within_spheres_in_the_crystal_μB": {"Cu": 0.63}}, "structure": {"cell": {"a": 5.247, "b": 9.942, "c": 10.73, "alpha": 66.53, "beta": 75.11, "gamma": 87.49}, "sites": [["N", "2i", 0.1979, 0.8034, 0.5763], ["N", "2i", 0.2176, 0.8346, 0.9821], ["H", "2i", 0.0209, 0.8129, 0.8472], ["H", "2i", 0.2034, 0.5802, 0.854], ["H", "2i", 0.2413, 0.5445, 0.3441], ["H", "2i", 0.2474, 0.0983, 0.3129], ["H", "2i", 0.3005, 0.4594, 0.5147], ["H", "2i", 0.3402, 0.3821, 0.8762], ["H", "2i", 0.4466, 0.8416, 0.1111], ["H", "2i", 0.502, 0.0271, 0.3979], ["H", "2i", 0.4922, 0.4186, 0.3749], ["H", "2i", 0.4732, 0.9862, 0.2555], ["Cu", "1a", 0, 0, 0], ["C", "2i", -0.0017, 0.7968, 0.4149], ["C", "2i", 0.0668, 0.165, 0.7203], ["C", "2i", 0.1016, 0.3213, 0.4613], ["C", "2i", 0.1576, 0.7625, 0.9101], ["C", "2i", 0.1872, 0.8704, 0.4453], ["C", "2i", 0.2645, 0.6319, 0.9142], ["C", "2i", 0.2943, 0.4442, 0.4206], ["C", "2i", 0.3635, 0.0032, 0.3484], ["C", "2i", 0.3989, 0.7812, 0.0546], ["C", "2i", 0.4451, 0.5711, 0.9942], ["C", "2i", 0.483, 0.3477, 0.938], ["O", "2i", 0.0114, 0.6801, 0.6368], ["O", "2i", 0.0573, 0.9551, 0.1808], ["O", "2i", 0.2238, 0.2426, 0.7363]], "relaxed_in": "r²SCAN+rVV10", "starting_structure": "a measured one from the Crystallography Open Database", "slab": {"atoms": 159, "thickness_A": 28.5, "surface_cell": {"a": 5.25, "b": 9.94, "gamma": 87.5}}}, "ground_state": {"method": "r²SCAN+rVV10", "program": "dft", "energy_above_hull_meV_per_atom": 260, "magnetic_order": "ferromagnetic", "kind_of_order_is_decided_in_this_method": false}, "notes_on_the_results": {"notes": ["Those differ slightly, which adds to the error of any difference between the runs, and can by itself fail a check.", "The remaining notes are on the crystal's structure and ground state.", "Its volume ends 5% smaller and its cell's a ends 9% shorter than in the measured structure from which it began. The calculation leaves out thermal and zero-point expansion.", "The magnetic order is undecided, since the lowest states are too close to rank with confidence."]}, "run_times": {"this_property": ["The learned potential PET-OMat, first guess at the structure, which DFT may not use (53 atoms): 36 s on 4 vCPUs (AMD EPYC).", "The learned potential PET-OMat, screening and relaxations of candidate slabs, 6 runs: from 8 s (at most 96 atoms) to 25 min (at most 200 atoms, 13 faces) on 16 vCPUs (AMD EPYC), summing to 44 min.", "r²SCAN+rVV10 relaxation in a fixed cell, 4 runs (spin-polarised, cell with vacuum): from 2.8 min (106 atoms, 8 k-points, 18 steps) to 13 min (265 atoms, 4 k-points, 20 steps) on 16 vCPUs (AMD EPYC), summing to 27 min.", "r²SCAN+rVV10 single point, 9 runs (spin-polarised): from 18 s (53 atoms, 24 k-points) to 2.5 min (265 atoms, 4 k-points, cell with vacuum) on 16 vCPUs (AMD EPYC), summing to 10 min.", "r²SCAN+rVV10 single point with band energies, 3 runs (spin-polarised): from 14 s (53 atoms, 16 k-points, bands at 1 k-point) to 5.0 min (265 atoms, 4 k-points, bands at 14 k-points, cell with vacuum) on 16 vCPUs (AMD EPYC), summing to 8.2 min.", "HSE06 single point with band energies (53 atoms, 16 k-points, bands at 1 k-point, spin-polarised): 57 s on 16 vCPUs (AMD EPYC).", "HSE06 single point, 2 runs (spin-polarised, cell with vacuum): 4.1 min (106 atoms, 6 k-points) and 11 min (159 atoms, 4 k-points) on 16 vCPUs (AMD EPYC).", "r²SCAN+rVV10 relaxation in a fixed cell (159 atoms, 4 k-points, spin-polarised, cell with vacuum, 24 steps): 77 min on 16 vCPUs (AMD EPYC).", "r²SCAN+rVV10 relaxation in a fixed cell (265 atoms, 6 k-points, spin-polarised, cell with vacuum, 32 steps): 2.8 h on 32 vCPUs (AMD EPYC).", "r²SCAN+rVV10 single point (159 atoms, 9 k-points, spin-polarised, cell with vacuum): 11 min on 16 vCPUs (AMD EPYC).", "r²SCAN+rVV10 single point (265 atoms, 9 k-points, spin-polarised, cell with vacuum): 12 min on 32 vCPUs (AMD EPYC).", "r²SCAN+rVV10 single point with band energies (265 atoms, 9 k-points, bands at 14 k-points, spin-polarised, cell with vacuum): 22 min on 32 vCPUs (AMD EPYC).", "Together these used 159 vCPU-hours.", "These runs were for 3 cuts of its faces together."]}}